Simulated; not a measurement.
{"formula": "ZnP2", "space_group": "P2_1/c", "property": "spin–orbit splittings at the band edges", "method": {"name": "r²SCAN with spin–orbit coupling", "program": "dft", "known_error": "In our tests on 11 semiconductors with no atom heavier than tellurium, r²SCAN's split-off energies were typically 5% under the measured ones (in Carrier and Wei, arXiv:cond-mat/0403409), while its gaps are usually too narrow, and its spin splittings have had only one test against measurement (Sakano et al., arXiv:1205.3005)."}, "notes": ["The bands, and so the gap, were made self-consistent with spin–orbit coupling, with no atom moved.", "The crystal has an inversion, which with time reversal keeps every level twofold, so no band's spins are split."], "structure": {"cell": {"a": 8.811, "b": 7.264, "c": 7.534, "beta": 102.35}, "sites": [["Zn", "4e", 0.082, 0.2472, 0.3945], ["Zn", "4e", 0.3923, 0.5962, 0.2244], ["P", "4e", 0.0766, 0.7439, 0.8949], ["P", "4e", 0.2351, 0.5191, 0.4401], ["P", "4e", 0.242, 0.5157, 0.9283], ["P", "4e", 0.3756, 0.573, 0.7166]], "relaxed_in": "r²SCAN", "starting_structure": "a calculated one from the Materials Project"}, "values": {"r²SCAN_gap_without_the_coupling_eV": 0.97, "r²SCAN_gap_with_the_coupling_eV": 0.97, "valence_top_at": "Γ", "conduction_bottom_at": "Γ", "valence_spin_splitting_meV": 0, "valence_spin_splitting_coefficient_α_eV_Å": 0, "conduction_spin_splitting_meV": 0, "conduction_spin_splitting_coefficient_α_eV_Å": 0}, "measured": ["The measured band gap is 1.6 eV, a direct gap, at an unstated temperature, from exciton absorption spectra, taken here to be of the form with space group P2_1/c (quoted by Yeshchenko et al., arXiv:cond-mat/0103388, 2001).", "A measured gap includes the effects of vibrations and of spin–orbit coupling, which usually narrow it, and an optical one is lower again by the exciton's binding. Where the gap is indirect, a value that isn't said to be direct or indirect may be the lowest direct gap.", "Measured: band gap 1.6 eV (beta, monoclinic, exciton optical spectroscopy).", "Measured: band gap 1.6 eV (black modification (type 2), single crystal, 2 K, from D exciton series, E perpendicular to c)."], "ground_state": {"method": "r²SCAN", "program": "dft", "energy_above_hull_meV_per_atom": 0, "magnetic_order": "none"}, "notes_on_the_results": {"notes": ["Without the coupling, neither edge is a threefold level that lies clear of the other bands, so no split-off energy is given.", "The remaining notes are on the crystal's structure and ground state.", "At its size, the gap in r²SCAN is typically 20 to 40% too narrow, by our tests, and can be under half the real one."]}, "run_times": {"this_property": ["r²SCAN+SOC single point with band energies (24 atoms, 36 k-points, with a search for the band edges): 24 min on 16 vCPUs (Intel Xeon)."]}}